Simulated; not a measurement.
{"formula": "BaMg2Ag2Ga2", "space_group": "R-3m", "property": "plasma frequency and Fermi velocity", "method": {"name": "r²SCAN", "program": "The DFT code and BoltzTraP2 26.3.1", "known_error": "In our tests on 28 metals, its plasma frequencies missed the measured ones by 13% in the median and were mostly too high, most of all in the magnets Fe and FeSn, at 1.7 and 2.6 times the measured."}, "notes": ["BoltzTraP2 interpolated the bands from 396 irreducible k-points. The sums over the Fermi surface are at 300 K, without spin–orbit coupling. The plasma frequency is Drude's, unscreened. All electrons are taken to have one mean free path λ, which isn't calculated. Correlations that make electrons heavier are left out."], "structure": {"cell": {"a": 4.565, "c": 27.107}, "sites": [["Ba", "3a", 0, 0, 0], ["Mg", "6c", 0, 0, 0.1394], ["Ag", "6c", 0, 0, 0.4407], ["Ga", "6c", 0, 0, 0.2477]], "relaxed_in": "r²SCAN", "starting_structure": "a calculated one from the Alexandria database"}, "values": {"plasma_frequency_eV": 4.66, "rms_fermi_velocity_1e5_m_per_s": 5.83, "resistivity_times_mean_free_path_1e-16_ohm_m2": 15.1, "lowest_plasma_frequency_eV": 2.91, "highest_plasma_frequency_eV": 5.32, "resistivity_times_mean_free_path_along_best_axis_1e-16_ohm_m2": 12.3, "resistivity_times_mean_free_path_along_worst_axis_1e-16_ohm_m2": 28.0}, "ground_state": {"method": "r²SCAN", "program": "dft", "energy_above_hull_meV_per_atom": 80, "magnetic_order": "none"}, "notes_on_the_results": {"notes": ["The plasma frequency is 5.32 eV in the ab plane and 2.91 along c, with a root mean square of 4.66. On their own k-mesh, these sums have 0.57 states per eV and atom at the Fermi level.", "The resistivity times λ is 12.3 × 10⁻¹⁶ Ω m² in the ab plane and 28.0 along c, with a harmonic mean of 15.1."]}, "run_times": {"this_property": ["r²SCAN single point with band energies, 2 runs (7 atoms, 338 k-points): 14 s (bands at 58 k-points) and 23 s (bands at 144 k-points) on 4 vCPUs (AMD EPYC).", "r²SCAN single point with band energies, 3 runs (7 atoms, 338 k-points): from 14 s to 18 s (both of those: bands at 320 k-points) on 16 vCPUs (AMD EPYC), summing to 48 s.", "BoltzTraP2, band interpolation and Boltzmann transport, 3 runs (7 atoms, 6 bands): from 8 s (396 irreducible k-points) to 9 s (144 irreducible k-points) on 4 vCPUs (AMD EPYC), summing to 26 s.", "Together these used 17 vCPU-minutes."]}}